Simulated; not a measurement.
{"formula": "Zr5Ir3", "space_group": "P6_3/mcm", "property": "thermal expansion", "method": {"name": "the quasi-harmonic approximation to first order (Grüneisen's relation), by finite displacements in r²SCAN", "program": "The DFT code for the forces and stresses, with our own scripts for the phonons and their sums", "known_error": "In our test of r²SCAN on 24 metals, mostly elements, the mean coefficient near 300 K was typically 10% from the measured one, and nine in ten were within 27%, while along an axis r²SCAN and PBEsol differed by up to 7 × 10⁻⁶/K in seven metals, and by 17 in a layered one."}, "notes": ["The phonons are frozen waves at 2 special wavevectors, in supercells of up to 32 atoms, with the crystal pulled and pushed by up to 0.8%.", "The modes and the stiffness are kept as at 0 K, so above 300 K a real crystal's coefficient usually rises further than these do.", "The full quasi-harmonic approximation, which lets the crystal soften as it swells, is no surer than the first order. Here the full approximation takes each frequency as a straight line in the strain. In our test on seven cubic crystals, a fifth to a third of its rise over the first-order value came from that simplification.", "In our test, a finer set of wavevectors typically moved the Grüneisen parameter of a group of modes by under 0.1, but by up to 0.4, and its mean frequency by up to 6%.", "The listed modes are at the volume of 0 K, and their Grüneisen parameters are for pressure from all sides. A single mode's is less sure than a group's, above all at a low frequency.", "In a metal the axes are much less sure than their mean.", "Left out are defects, melting and other changes of phase, and any anharmonicity beyond the modes' shift with strain.", "A mean coefficient is over the directions, and at one temperature unless a range is named. The bulk moduli are Reuss's bound. Those at 0 and 300 K are the static lattice's at those temperatures' volumes, so they have only the softening that comes from swelling. The modes are grouped by frequency, and their Grüneisen parameters are weighted by heat capacity. Those, the thermal pressures and any compliances are at the volume of 0 K with zero-point motion, and the mean coefficient is the thermal pressure over three times the modulus there.", "The values leave out spin–orbit coupling.", "The remaining notes are on the crystal's structure and ground state.", "A real form can lie above another if it is made at high pressure or temperature. DFT can also misrank two forms, as r²SCAN puts rutile above anatase, and hcp Co above bcc."], "caution": "Some of these results are doubtful; see the notes after them.", "values": {"mean_linear_expansion_at_300_K_1e-6_per_K": 10.7, "expansion_by_axis_at_300_K_1e-6_per_K": {"a": 6.6, "b": 6.6, "c": 18.8}, "thermal_pressure_by_axis_at_300_K_MPa_per_K": {"a": 4.9, "b": 4.9, "c": 5.6}, "compliances_at_0_K_per_TPa": {"S11 + S12": 3.55, "S13": -1.91, "S33": 6.67}, "mean_linear_expansion_by_temperature_1e-6_per_K": {"100 K": 8.4, "200 K": 10.2, "300 K": 10.7, "400 K": 10.9, "500 K": 11.1, "700 K": 11.3, "1000 K": null, "1300 K": null}, "mean_linear_expansion_from_300_to_1000_K_1e-6_per_K": null, "fully_quasi_harmonic_expansion_at_300_K_1e-6_per_K": 11.7, "electrons_part_of_expansion_1e-6_per_K": 0.2, "mean_gruneisen_parameter_at_300_K": 2.48, "mean_frequency_by_third_of_the_modes_cm-1": {"lowest": 76, "middle": 125, "highest": 187}, "gruneisen_parameter_by_third_of_the_modes": {"lowest": 3.0, "middle": 2.5, "highest": 2.0}, "part_of_mean_expansion_by_third_of_the_modes_1e-6_per_K": {"lowest": 4.3, "middle": 3.5, "highest": 2.7}, "thermal_pressure_at_300_K_MPa_per_K": 5.2, "zero_point_swelling_percent_of_volume": 0.28, "volume_at_300_K_Å3_per_atom": 19.5, "density_at_300_K_g_per_cm3": 10.99, "static_bulk_modulus_GPa": 165, "bulk_modulus_at_0_K_GPa": 163, "bulk_modulus_at_300_K_GPa": 159, "heat_capacity_at_constant_pressure_at_300_K_J_per_K_mol_atoms": 25.2, "specific_heat_at_300_K_J_per_g_K": 0.195, "electrons_part_of_heat_capacity_J_per_K_mol_atoms": 0.6, "calculated_wavevectors": [{"at": "M", "percent_of_zone": 50.0, "modes_as_cm-1_and_gruneisen_parameter": [[40, 10.0], [44, 1.7], [47, 1.7], [52, 2.6], [57, 2.2], [63, 4.8], [73, 3.0], [76, 1.9], [77, 3.7], [83, 2.1], [86, 3.2], [88, 2.1], [89, 2.0], [96, 1.9], [104, 2.6], [105, 3.1], [108, 3.6], [108, 2.7], [112, 2.7], [118, 2.6], [120, 1.5], [120, 3.9], [123, 1.9], [124, 2.5], [128, 2.7], [128, 3.6], [129, 1.7], [131, 2.4], [133, 2.9], [133, 1.7], [135, 1.7], [145, 1.4], [150, 2.6], [150, 1.6], [158, 2.3], [159, 2.3], [163, 1.9], [168, 2.5], [175, 2.27], [176, 2.17], [177, 2.13], [191, 2.25], [192, 2.26], [198, 2.33], [202, 1.77], [204, 1.93], [273, 1.2], [278, 1.17]]}, {"at": "L", "percent_of_zone": 50.0, "modes_as_cm-1_and_gruneisen_parameter": [[58, 4.5], [58, 4.5], [63, 3.6], [63, 3.6], [64, 3.8], [64, 3.8], [70, 1.9], [70, 1.9], [83, 2.0], [83, 2.0], [89, 2.3], [89, 2.3], [100, 2.6], [100, 2.6], [101, 2.3], [101, 2.3], [105, 3.2], [105, 3.2], [113, 2.4], [113, 2.4], [118, 2.1], [118, 2.1], [126, 2.4], [126, 2.4], [126, 2.7], [126, 2.7], [132, 1.9], [132, 1.9], [135, 2.0], [135, 2.0], [149, 2.8], [149, 2.8], [156, 2.2], [156, 2.2], [164, 2.5], [164, 2.5], [175, 2.16], [175, 2.16], [185, 2.15], [185, 2.15], [194, 1.89], [194, 1.89], [194, 1.69], [194, 1.69], [204, 1.38], [204, 1.38], [206, 1.45], [206, 1.45]]}]}, "measured": ["Measured on Zr5Ir3 (P6122): volume 20.09 Å³/atom (diffraction)."], "structure": {"cell": {"a": 8.039, "c": 5.52}, "sites": [["Zr", "4d", "1/3", "2/3", 0], ["Zr", "6g", 0.2427, 0, 0.25], ["Ir", "6g", 0.6024, 0, 0.25]], "relaxed_in": "r²SCAN", "starting_structure": "a calculated one from the Materials Project"}, "ground_state": {"method": "r²SCAN", "program": "dft", "energy_above_hull_meV_per_atom": 10, "magnetic_order": "none"}, "notes_on_the_results": {"notes": ["The wavevectors were chosen by the learned potentials PET-OMAD and PET-MAD, which give 12.6 and 9.9 × 10⁻⁶/K for the mean coefficient at 300 K, on structures that the potentials relaxed and DFT didn't. In our tests such a set typically missed a denser one's mean coefficient by 1%, and one time in ten by 4%, and an axis by three times as much.", "By 1000 K its length along an axis has changed by over 1.7%, beyond which this first-order theory isn't trusted. At face value, and if the crystal stays solid, its mean coefficients in 10⁻⁶/K are 11.5 at 1000 K, 11.8 at 1300 K and an average of 11.2 from 300 to 1000 K, none of which is counted as a result.", "No mode at these wavevectors has a negative Grüneisen parameter.", "In DFT the crystal has no imaginary mode at the wavevectors that were calculated for these numbers, near the volume that zero-point motion gives it. The electrons are smeared by 0.25 eV, which can hide an instability that comes from states near the Fermi level. The crystal is stable throughout the zone in the learned potentials PET-OMAD, PET-MAD and PET-OMat, on structures that the potentials relaxed and DFT didn't.", "A separate calculation of its harmonic spectrum, by frozen waves, found no imaginary mode at its own wavevectors.", "The remaining notes are on the crystal's structure and ground state.", "The crystal lies 10 meV per atom above another structure of this formula, one from the Materials Project in space group P6_122."]}, "run_times": {"this_property": ["The learned potential PET-OMAD, relaxation, and quasi-harmonic phonons in supercells (16-atom unit cell): 86 s on 4 vCPUs (Intel Xeon).", "The learned potential PET-MAD, relaxation, and quasi-harmonic phonons in supercells (16-atom unit cell): 2.7 min on 4 vCPUs (Intel Xeon).", "The learned potential PET-OMat, relaxation, and quasi-harmonic phonons in supercells (16-atom unit cell): 1.9 min on 4 vCPUs (Intel Xeon).", "r²SCAN single point, 14 runs (16 atoms, 175 k-points): 16 to 29 s each on 4 vCPUs (AMD EPYC), summing to 4.8 min.", "r²SCAN single point, 60 runs (32 atoms, 48 k-points): 27 to 64 s each on 16 vCPUs, summing to 41 min.", "Together these used 12 vCPU-hours."]}}